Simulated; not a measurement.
{"material": "amorphous Hf₅₄La₄₆ oxide", "family": "amorphous high-κ oxides", "design": {"base": "Hf", "second": "La", "second_percent": 46, "third": null, "third_percent": 0, "fourth": null, "fourth_percent": 0, "nitrogen": 0}, "nominal_atomic_percent": {"Hf": 19.49, "La": 16.61, "O": 63.9}, "method": "One cell of this glass, which learned potentials quenched from the melt and DFT then relaxed. One cell's values scatter about the glass's. Springs kept the hot anions from pairing. So fast a quench leaves more disorder than a real glass has, and the composition may really crystallise or unmix. VASP then calculated the cells in r²SCAN+rVV10 at one k-point, without spin. A cell counts as relaxed if no force is over 0.15 eV/Å. A learned potential proposes how the ions follow a strain or a field, and directions in which it slides are pinned. That can leave one cell's modulus a fifth too high. The moduli are Voigt's averages, an upper bound. Neighbours are counted within 1.32 times the cation's usual distance to its three nearest anions, and their means are over the cations. The mean bond length averages each kind of bond's median. The formation energy is from the elements' crystals and molecules, whose runs had their own cutoff and k-meshes, with no correction. The electrons' responses are plain r²SCAN's. The spectrum is of independent electrons on a finer mesh, with the empty bands raised by HSE06's shift. Tauc's line is fitted where α is 30,000 to 200,000 per cm, and no gap is given where it ends well below the cells' lowest transitions. The index is at 633 nm, from ε∞ in a finite field, with that spectrum's dispersion.", "check_against_measurements": {"summary": "Against measurements on dense films and bulk glasses of oxides and oxynitrides, this method's mean error, and its root-mean-square error in a change, were: density 1% low and 5% (45 cases); Young's modulus 18% low and 21% (29 cases); index 1% high and 3% (34 cases); dielectric constant κ 3% low and 37% (76 cases); Tauc gap 13% low and 23% (31 cases, and 1 with no value). Over amorphous materials of all sorts, they were 1% high and 2% for 50 bond lengths, and 1% high and 13% for 53 coordination numbers. No formation energy or thermal conductivity was compared.", "properties": {"density": {"bar": "met", "least_change_taken_as_resolved": "12%"}, "Young's modulus": {"bar": "missed, with an error in a change of 21% (23% among films), against a bar of 11% and 64% for predicting no change", "least_change_taken_as_resolved": "26%"}, "refractive index": {"bar": "missed, with an error in a change of 4.1% among films, against a bar of 3.5% and 19% for predicting no change", "least_change_taken_as_resolved": "7%"}, "dielectric constant κ": {"bar": "missed, with an error in a change of 37% (45% among films), against a bar of 15% and 90% for predicting no change", "least_change_taken_as_resolved": "57%"}, "Tauc gap": {"bar": "missed, with an error in a change of 23%, against a bar of 9% and 39% for predicting no change", "least_change_taken_as_resolved": "26%"}, "mean bond length": {"bar": "missed, with an error in a change of 2.7% among films, against a bar of 2% and 22% for predicting no change", "least_change_taken_as_resolved": "4%"}, "mean coordination number": {"bar": "missed, with an error in a change of 13% (15% among films), against a bar of 10% and 69% for predicting no change", "least_change_taken_as_resolved": "17%"}}}, "known_limit": "In the comparison with measurements, five of nine films with much La or Zr had a calculated κ of 1.6 to 1.8 times the measured one, though two of LaLuO₃ had a third too little. So a rise in κ that comes from adding either may not be real.", "atoms_in_the_cell": {"Hf": 19, "La": 16, "O": 62}, "density_g_per_cm3": 7.703, "youngs_modulus_gpa": 114.917, "mean_coordination": 6.4, "mean_bond_length_angstrom": 2.292, "formation_energy_ev_per_atom": -3.764, "static_dielectric_constant": 19.76, "refractive_index": 2.048, "tauc_gap_ev": 5.418, "bulk_modulus_gpa": 108.281, "shear_modulus_gpa": 43.426, "electronic_dielectric_constant": 4.073, "hse06_gap_between_levels_at_gamma_ev": 5.089, "failures": [], "structure_from_the_learned_potential": {"cubic_cell_side_angstrom": 11.28, "positions_angstrom": {"Hf": [[8.814, 5.007, 1.702], [5.372, 8.272, 5.172], [7.503, 10.349, 2.585], [0.443, 8.295, 5.765], [2.63, 1.288, 10.742], [9.407, 7.85, 0.095], [0.142, 5.768, 3.558], [9.616, 10.855, 5.068], [2.804, 3.109, 2.206], [3.387, 10.701, 6.635], [0.205, 9.29, 2.522], [5.388, 0.959, 8.898], [3.645, 10.551, 2.599], [10.982, 5.185, 7.353], [3.814, 9.564, 10.361], [11.183, 2.889, 10.491], [3.074, 6.986, 3.322], [1.331, 0.714, 4.415], [10.963, 1.322, 7.752]], "La": [[6.29, 5.339, 6.72], [8.633, 7.551, 4.318], [2.625, 3.004, 7.351], [8.923, 11.247, 10.22], [6.017, 7.601, 1.007], [6.77, 8.709, 8.31], [2.895, 6.725, 7.794], [4.777, 4.456, 9.991], [5.836, 1.782, 1.022], [1.586, 6.257, 0.172], [5.687, 1.28, 4.899], [9.226, 3.236, 5.367], [0.462, 9.049, 9.31], [8.382, 4.274, 9.528], [5.7, 4.631, 3.174], [9.657, 1.857, 2.079]], "O": [[10.084, 4.139, 3.169], [1.183, 1.909, 9.187], [1.915, 5.118, 2.642], [4.478, 3.728, 1.035], [0.363, 10.135, 4.737], [1.647, 2.988, 0.396], [4.525, 1.293, 7.017], [3.3, 1.184, 1.463], [9.411, 0.969, 6.501], [2.063, 10.716, 10.431], [4.344, 4.563, 7.573], [4.429, 2.734, 3.487], [5.473, 8.363, 10.152], [6.468, 2.441, 9.878], [1.681, 6.828, 4.846], [7.862, 0.326, 4.235], [3.332, 0.15, 4.577], [8.159, 6.172, 0.122], [0.232, 7.243, 7.51], [10.417, 5.616, 5.319], [1.573, 10.799, 2.621], [4.283, 6.368, 1.839], [7.506, 6.079, 2.831], [10.596, 1.159, 4.132], [3.8, 8.826, 3.792], [7.14, 7.548, 6.008], [4.172, 10.394, 8.473], [6.977, 11.024, 8.787], [10.676, 9.368, 0.722], [10.63, 10.858, 8.641], [7.901, 0.513, 1.17], [1.576, 0.783, 6.508], [9.723, 9.031, 5.988], [7.494, 3.391, 1.976], [4.188, 9.373, 1.079], [4.873, 7.62, 7.081], [10.896, 4.571, 9.296], [2.523, 8.08, 9.944], [4.64, 0.319, 10.692], [5.203, 10.131, 5.916], [11.049, 7.157, 10.473], [2.786, 5.394, 9.797], [5.578, 0.01, 2.726], [10.936, 7.789, 3.876], [9.431, 9.858, 3.189], [1.624, 2.496, 3.666], [11.136, 3.134, 6.76], [10.346, 6.406, 1.863], [6.591, 5.596, 8.966], [9.716, 3.727, 0.369], [6.815, 3.49, 5.15], [6.653, 8.759, 3.58], [1.647, 7.902, 2.106], [4.678, 6.374, 4.581], [1.641, 4.986, 7.04], [9.716, 2.105, 9.172], [8.818, 4.665, 7.277], [2.061, 9.156, 6.773], [3.748, 2.339, 9.422], [7.882, 8.947, 1.12], [8.842, 8.805, 9.733], [10.673, 1.192, 0.237]]}}, "structure_relaxed_by_dft": {"cubic_cell_side_angstrom": 11.251, "positions_angstrom": {"Hf": [[8.77, 4.976, 1.711], [5.354, 8.265, 5.135], [7.483, 10.339, 2.573], [0.429, 8.284, 5.764], [2.614, 1.275, 10.715], [9.381, 7.786, 0.108], [0.139, 5.777, 3.54], [9.573, 10.829, 5.075], [2.777, 3.1, 2.198], [3.384, 10.684, 6.62], [0.188, 9.273, 2.499], [5.384, 0.943, 8.876], [3.626, 10.546, 2.589], [10.942, 5.189, 7.33], [3.822, 9.524, 10.336], [11.165, 2.89, 10.463], [3.061, 6.975, 3.314], [1.315, 0.706, 4.409], [10.948, 1.31, 7.734]], "La": [[6.295, 5.339, 6.694], [8.609, 7.544, 4.262], [2.618, 3.018, 7.366], [8.922, 11.182, 10.209], [6.006, 7.594, 1.022], [6.788, 8.678, 8.271], [2.896, 6.711, 7.748], [4.784, 4.45, 9.963], [5.828, 1.774, 0.999], [1.634, 6.197, 0.178], [5.664, 1.289, 4.883], [9.207, 3.218, 5.351], [0.462, 8.998, 9.326], [8.366, 4.235, 9.505], [5.654, 4.61, 3.16], [9.665, 1.856, 2.079]], "O": [[10.063, 4.139, 3.161], [1.195, 1.903, 9.163], [1.912, 5.098, 2.642], [4.483, 3.72, 1.046], [0.35, 10.123, 4.747], [1.653, 3.018, 0.388], [4.517, 1.302, 6.997], [3.282, 1.175, 1.461], [9.375, 0.973, 6.503], [2.064, 10.674, 10.394], [4.348, 4.566, 7.551], [4.368, 2.732, 3.508], [5.486, 8.35, 10.127], [6.474, 2.437, 9.849], [1.667, 6.824, 4.829], [7.821, 0.316, 4.239], [3.319, 0.153, 4.559], [8.113, 6.124, 0.118], [0.224, 7.225, 7.506], [10.377, 5.642, 5.301], [1.551, 10.774, 2.615], [4.242, 6.352, 1.798], [7.45, 6.059, 2.821], [10.548, 1.168, 4.149], [3.776, 8.817, 3.785], [7.129, 7.53, 5.965], [4.177, 10.377, 8.448], [6.979, 10.991, 8.77], [10.637, 9.347, 0.691], [10.624, 10.818, 8.616], [7.898, 0.514, 1.155], [1.575, 0.79, 6.501], [9.681, 9.009, 5.987], [7.473, 3.367, 1.993], [4.155, 9.341, 1.083], [4.872, 7.625, 7.046], [10.86, 4.567, 9.272], [2.546, 8.027, 9.914], [4.637, 0.301, 10.67], [5.207, 10.12, 5.889], [11.043, 7.099, 10.495], [2.77, 5.333, 9.736], [5.563, 0.014, 2.696], [10.91, 7.802, 3.871], [9.415, 9.857, 3.177], [1.555, 2.472, 3.601], [11.106, 3.129, 6.751], [10.241, 6.44, 1.9], [6.588, 5.592, 8.944], [9.706, 3.721, 0.378], [6.792, 3.475, 5.145], [6.614, 8.737, 3.528], [1.612, 7.859, 2.103], [4.654, 6.363, 4.562], [1.627, 4.981, 6.98], [9.703, 2.085, 9.168], [8.799, 4.652, 7.252], [2.06, 9.135, 6.753], [3.762, 2.319, 9.417], [7.889, 8.919, 1.129], [8.838, 8.742, 9.7], [10.706, 1.19, 0.253]]}}, "run_times": ["melt and quench on the learned potential PET-MAD-S 1.6 (with VASP's single points, to correct its pressure), 6 runs (97 atoms): 4,872 to 12,311 s each on 4 vCPUs (AMD EPYC, Intel Xeon).", "r²SCAN+rVV10 relaxation in VASP, 6 runs (97 atoms): 567 to 5,102 s each on 16 vCPUs (AMD EPYC, Intel Xeon).", "r²SCAN response to a field in VASP, 4 runs (97 atoms): 1,496 to 4,645 s each on 16 vCPUs (AMD EPYC, Intel Xeon).", "r²SCAN+rVV10 force constants in VASP, 4 runs (97 atoms): 1,140 to 1,672 s each on 16 vCPUs (AMD EPYC, Intel Xeon).", "r²SCAN+rVV10 elastic constants in VASP, 6 runs (97 atoms): 1,439 to 3,985 s each on 16 vCPUs (AMD EPYC, Intel Xeon).", "HSE06 levels in VASP, 4 runs (97 atoms): 322 to 660 s each on 16 vCPUs (AMD EPYC, Intel Xeon).", "r²SCAN optical spectrum in VASP, 4 runs (97 atoms): 1,257 to 1,383 s each on 16 vCPUs (AMD EPYC)."]}